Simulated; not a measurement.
{"series": "Knocking Al, kicked with any ligands of its own, off AlN, along the normal", "what_changes": "the face and its ending, and with them the slab", "about": "These values are gathered from the members' own records, and the series may have further members that aren't given here. A pair of members is compared in the methods that have both. The methods disagree on it if two put it in opposite orders, each by more than any stated margin, and it's otherwise too close to tell if one is within that margin. Signs are counted likewise. A percentage is null where the mean size is within the margin. Agreement between methods doesn't show that they're right.", "quantities": [{"quantity": "the least kick that takes it off, in eV", "methods_and_checks": ["Molecular dynamics in r²SCAN in VASP, on few k-points, with each threshold found to within 3%. Where surfaces are compared, each has one site, chosen for its few bonds to the host, and beside a foreign atom if any is. It needn't be the easiest site. A group's atoms all get the same velocity, and the threshold for a recoil of just one of them could be quite different. A sample was searched again in other functionals. Three thresholds in r²SCAN were checked against electron-beam damage. A threshold's largest part is the energy to free an atom, which was checked by 24 elements' cohesive energies, without zero-point or spin–orbit terms. In r²SCAN those are a mean of 0.36 eV (6%) off, and the differences between elements 0.51 eV (25%), of which 94% have the right sign. The three thresholds meet the marks that were set beforehand, and those differences miss theirs, of 20%. Neither check has a surface of this sort, so it's unchecked."], "members": [{"member": "AlN(0001), with NH₂ on three in four of the top Al atoms and NH₃ on the rest: Al(NH₂) from atom 87, with 3 bonds to N", "note": "Al(NH₂)₂ leaves. Its own record lists doubts.", "r²SCAN": 13.6}, {"member": "AlN(0001), with OH on three in four of the top Al atoms and H₂O on the rest: Al(OH) from atom 84, with 3 bonds to N", "note": "Its own record lists doubts.", "r²SCAN": 12.3}, {"member": "AlN(0001), with three F for every four top Al atoms: Al from atom 86, with 5 bonds to F and N", "note": "AlF₂ leaves.", "r²SCAN": 9.78}, {"member": "AlN(10-10), with one F on each top Al and one H on each top N: AlF from atom 85, with 3 bonds to N", "r²SCAN": 14.4}, {"member": "AlN(10-10), with one NH₂ on each top Al and one H on each top N: Al(NH₂) from atom 84, with 3 bonds to N", "note": "Its own record lists doubts.", "r²SCAN": 16.8}, {"member": "AlN(10-10), with one OH on each top Al and one H on each top N: Al(OH) from atom 84, with 3 bonds to N", "r²SCAN": 15.2}, {"member": "bare AlN(10-10): Al from atom 84, with 3 bonds to N", "r²SCAN": 13.7}]}, {"quantity": "the frozen removal energy, in eV", "methods_and_checks": ["In VASP, on few k-points. The energy to take the kicked atoms far away with every atom frozen, theirs and the slab's, as single points on the r²SCAN structure. The slab and the free atoms are each neutral, and each the lowest that a few starting spins led to. The other methods start from r²SCAN's electronic states, and only rVV10 has long-range dispersion. Nothing relaxes, so it's more than a desorption energy. It can't be measured."], "members": [{"member": "AlN(0001), with NH₂ on three in four of the top Al atoms and NH₃ on the rest: Al(NH₂) from atom 87, with 3 bonds to N", "note": "Its own record lists doubts.", "r²SCAN": 9.73, "r²SCAN+rVV10": 10.09, "PBEsol": 9.66, "RPBE": 7.97, "HSE06": 9.56}, {"member": "AlN(0001), with OH on three in four of the top Al atoms and H₂O on the rest: Al(OH) from atom 84, with 3 bonds to N", "note": "Its own record lists doubts.", "r²SCAN": 9.81, "r²SCAN+rVV10": 10.11, "PBEsol": 9.64, "RPBE": 8.23, "HSE06": 9.66}, {"member": "AlN(0001), with three F for every four top Al atoms: Al from atom 86, with 5 bonds to F and N", "r²SCAN": 13.52, "r²SCAN+rVV10": 13.71, "PBEsol": 13.87, "RPBE": 12.34, "HSE06": 13.51}, {"member": "AlN(10-10), with one F on each top Al and one H on each top N: AlF from atom 85, with 3 bonds to N", "r²SCAN": 9.28, "r²SCAN+rVV10": 9.5, "PBEsol": 9.11, "RPBE": 7.9, "HSE06": 9.2}, {"member": "AlN(10-10), with one NH₂ on each top Al and one H on each top N: Al(NH₂) from atom 84, with 3 bonds to N", "note": "Its own record lists doubts.", "r²SCAN": 9.64, "r²SCAN+rVV10": 9.95, "PBEsol": 9.54, "RPBE": 8.1, "HSE06": 9.59}, {"member": "AlN(10-10), with one OH on each top Al and one H on each top N: Al(OH) from atom 84, with 3 bonds to N", "r²SCAN": 9.78, "r²SCAN+rVV10": 10.04, "PBEsol": 9.64, "RPBE": 8.31, "HSE06": 9.72}, {"member": "bare AlN(10-10): Al from atom 84, with 3 bonds to N", "r²SCAN": 11.73, "r²SCAN+rVV10": 11.9, "PBEsol": 11.94, "RPBE": 10.6, "HSE06": 11.79}], "agreement": {"margin": 0.1, "all methods": {"on_each_member's_sign": {"agree": 7, "disagree": 0}, "on_each_pair's_order": {"agree": 14, "disagree": 1, "too_close_to_tell": 6}}, "r²SCAN+rVV10 against r²SCAN": {"on_each_member's_sign": {"agree": 7, "disagree": 0}, "on_each_pair's_order": {"agree": 16, "disagree": 0, "too_close_to_tell": 5}, "mean_difference": 0.259, "mean_absolute_difference_as_percent_of_the_mean_size": 2.5, "mean_absolute_difference_in_changes_between_members_as_percent_of_their_mean_size": 5.2}, "PBEsol against r²SCAN": {"on_each_member's_sign": {"agree": 7, "disagree": 0}, "on_each_pair's_order": {"agree": 15, "disagree": 0, "too_close_to_tell": 6}, "mean_difference": -0.0129, "mean_absolute_difference_as_percent_of_the_mean_size": 1.6, "mean_absolute_difference_in_changes_between_members_as_percent_of_their_mean_size": 14.1}, "RPBE against r²SCAN": {"on_each_member's_sign": {"agree": 7, "disagree": 0}, "on_each_pair's_order": {"agree": 16, "disagree": 0, "too_close_to_tell": 5}, "mean_difference": -1.43, "mean_absolute_difference_as_percent_of_the_mean_size": 13.7, "mean_absolute_difference_in_changes_between_members_as_percent_of_their_mean_size": 16.8}, "HSE06 against r²SCAN": {"on_each_member's_sign": {"agree": 7, "disagree": 0}, "on_each_pair's_order": {"agree": 16, "disagree": 0, "too_close_to_tell": 5}, "mean_difference": -0.0657, "mean_absolute_difference_as_percent_of_the_mean_size": 0.8, "mean_absolute_difference_in_changes_between_members_as_percent_of_their_mean_size": 5.9}}}]}